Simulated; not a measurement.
{"formula": "Pr2Fe2O3Se2", "space_group": "I4/mmm", "property": "infrared spectrum", "method": {"name": "r²SCAN, from the harmonic vibrations at Γ and the Born charges, with those charges from Berry phases, and with the electronic permittivity in PBEsol+U (U = 3.5 eV on Fe)", "program": "our DFT code", "known_error": "In our tests of r²SCAN on 200 measured infrared and Raman lines of 41 crystals, half of the frequencies were within 1.6% and nine in ten within 7%, soft ones worst, but no intensity was compared with a measurement; none of those tests used our PAW files with 4f in the core or was on a magnet."}, "notes": ["By symmetry, the optical modes are 2A1g + B1g + 3Eg, seen in Raman spectra alone; 4A2u + 5Eu, seen in infrared spectra alone; and B2u, seen in neither.", "Only a few kinds of bond are examined in naming a mode's motion, so it may also stretch others.", "The magnetic order has less symmetry than the atoms, and the modes are averaged over its domains, so any splitting that it causes is left out.", "The lines are at their harmonic, transverse frequencies. Stability away from Γ wasn't calculated. Intensities are areas, averaged over directions and for a mole of the formula as it's written. A relative one has the largest as 100, and is null where symmetry forbids the line. Brackets give the direction of the field that is absorbed. Only the main shares of the kinetic energy are given.", "The remaining notes are on the crystal's structure and ground state.", "Pr is calculated as trivalent, with its 4f electrons held in the core, so their moment and levels are left out. Its PAW file is pslibrary's, regenerated with an added f projector that was set by agreement with VASP.", "Pr's filled 4f level can really lie above the anions' bands, and narrow the gap greatly.", "r²SCAN can choose the wrong magnetic order, or give one to a crystal that really has none.", "r²SCAN puts the magnetic metals Cr, Fe and Co too low in energy beside many of their compounds, so this crystal's energy above the hull may be too high."], "caution": "Some of these results are doubtful; see the notes after them.", "values": {"infrared_active_lines": 9, "strongest_line_cm-1": 349, "its_intensity_km_per_mol": 2729, "total_intensity_km_per_mol": 7296, "highest_polar_longitudinal_frequency_cm-1": 543, "lines": [{"frequency_cm-1": 65, "symmetry": "Eu (⊥ c)", "relative_intensity": 1, "raman_active": false, "kinetic_energy": "Pr 42%, Fe 37%"}, {"frequency_cm-1": 69, "symmetry": "A2u (∥ c)", "relative_intensity": 5, "raman_active": false, "kinetic_energy": "Pr 44%, Se 21%, Fe 19%"}, {"frequency_cm-1": 85, "symmetry": "B2u", "relative_intensity": null, "raman_active": false, "kinetic_energy": "Fe 100%"}, {"frequency_cm-1": 112, "symmetry": "Eg", "relative_intensity": null, "raman_active": true, "kinetic_energy": "Se 74%, Pr 26%"}, {"frequency_cm-1": 128, "symmetry": "Eg", "relative_intensity": null, "raman_active": true, "kinetic_energy": "Pr 73%, Se 26%"}, {"frequency_cm-1": 133, "symmetry": "Eu (⊥ c)", "relative_intensity": 34, "raman_active": false, "kinetic_energy": "Se 53%, Fe 45%"}, {"frequency_cm-1": 161, "symmetry": "Eu (⊥ c)", "relative_intensity": 1, "raman_active": false, "kinetic_energy": "Fe 88%"}, {"frequency_cm-1": 164, "symmetry": "A1g", "relative_intensity": null, "raman_active": true, "kinetic_energy": "Se 77%, Pr 23%"}, {"frequency_cm-1": 168, "symmetry": "A2u (∥ c)", "relative_intensity": 9, "raman_active": false, "kinetic_energy": "Se 49%, Fe 45%"}, {"frequency_cm-1": 198, "symmetry": "A1g", "relative_intensity": null, "raman_active": true, "kinetic_energy": "Pr 77%, Se 23%"}, {"frequency_cm-1": 254, "symmetry": "A2u (∥ c)", "relative_intensity": 9, "raman_active": false, "kinetic_energy": "O 81%, Fe 16%"}, {"frequency_cm-1": 349, "symmetry": "Eu (⊥ c)", "relative_intensity": 100, "raman_active": false, "kinetic_energy": "O 91%"}, {"frequency_cm-1": 351, "symmetry": "B1g", "relative_intensity": null, "raman_active": true, "kinetic_energy": "O 100%"}, {"frequency_cm-1": 431, "symmetry": "Eu (⊥ c)", "relative_intensity": 63, "raman_active": false, "kinetic_energy": "O 88%", "motion": "stretches Fe–O"}, {"frequency_cm-1": 473, "symmetry": "A2u (∥ c)", "relative_intensity": 46, "raman_active": false, "kinetic_energy": "O 90%"}, {"frequency_cm-1": 481, "symmetry": "Eg", "relative_intensity": null, "raman_active": true, "kinetic_energy": "O 99%"}]}, "structure": {"cell": {"a": 4.044, "c": 18.796}, "sites": [["Pr", "4e", 0, 0, 0.1853], ["Fe", "4c", 0, 0.5, 0], ["O", "2a", 0, 0, 0], ["O", "4d", 0, 0.5, 0.25], ["Se", "4e", 0, 0, 0.404]], "relaxed_in": "r²SCAN", "starting_structure": "a calculated one from the Materials Project"}, "ground_state": {"method": "r²SCAN", "program": "our DFT code", "energy_above_hull_meV_per_atom": 43, "magnetic_order_without_4f_moments": "antiferromagnetic"}, "notes_on_the_results": {"notes": ["HSE06 gave no electronic permittivity. One of its runs stopped before its end. So PBEsol stood in for HSE06, with a U of 3.5 eV on Fe. In our tests PBEsol+U's value was 8 to 34% above HSE06's in seven magnets, and 81% in one with a narrow gap, so it doesn't compare well with another crystal's in HSE06.", "The Born charges, as means over directions and each element's atoms, are 4.47 for Pr, 2.33 for Fe, −3.08 for O and −2.18 for Se. A line's dipole needn't follow from the mean Born charges, since their principal values run from 1.37 to 3.13 for Fe and from −3.86 to −1.27 for O.", "The remaining notes are on the crystal's structure and ground state.", "Without a U, the gap in r²SCAN of a compound with moments on an open d shell can be several times too narrow."]}, "run_times": {"this_property": ["Our DFT code, r²SCAN finite-difference Γ-point phonons with their ground state (36 atoms, 75 k-points, spin-polarised): 3.7 h on 16 vCPUs (Intel Xeon).", "Our DFT code, r²SCAN single point with Berry-phase polarisation, 35 runs (36 atoms, 100 k-points, spin-polarised): 1.9 to 9.2 min each on 16 vCPUs (Intel Xeon), summing to 3.0 h.", "Our DFT code, HSE06 single point (36 atoms, 18 k-points, spin-polarised): 20 min on 16 vCPUs (AMD EPYC).", "Our DFT code, HSE06 DFPT permittivity and Born charges with their ground state, unfinished (36 atoms, 18 k-points, spin-polarised): 10 h on 32 vCPUs (Intel Xeon).", "Our DFT code, PBEsol+U single point, 2 runs (36 atoms, 18 k-points, spin-polarised): 84 to 90 s each on 4 vCPUs (Intel Xeon).", "Our DFT code, PBEsol+U single point (36 atoms, 75 k-points, spin-polarised): 81 s on 16 vCPUs (Intel Xeon).", "Our DFT code, PBEsol+U search for the lowest filling of the orbitals (36 atoms, 9 k-points, spin-polarised, light settings): 49 s on 16 vCPUs (Intel Xeon).", "Our DFT code, PBEsol+U single point with band energies, 2 runs (36 atoms, 75 k-points, spin-polarised): 2.3 min (bands at 40 k-points) and 2.9 min (bands at 60 k-points) on 16 vCPUs (Intel Xeon).", "Our DFT code, PBEsol+U DFPT permittivity and Born charges with their ground state (36 atoms, 32 k-points, 128-point k-mesh for the field's response in a reduced basis, spin-polarised): 17 min on 32 vCPUs (Intel Xeon).", "Together these used 444 vCPU-hours."]}}